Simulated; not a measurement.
{"formula": "Y3Cu2Al", "space_group": "P4/mmm", "property": "plasma frequency and Fermi velocity", "method": {"name": "r²SCAN", "program": "The DFT code and BoltzTraP2 26.3.1", "known_error": "In our tests on 28 metals, its plasma frequencies missed the measured ones by 13% in the median and were mostly too high, most of all in the magnets Fe and FeSn, at 1.7 and 2.6 times the measured."}, "notes": ["BoltzTraP2 interpolated the bands from 371 irreducible k-points. The sums over the Fermi surface are at 300 K, without spin–orbit coupling. The plasma frequency is Drude's, unscreened. All electrons are taken to have one mean free path λ, which isn't calculated. Correlations that make electrons heavier are left out."], "structure": {"cell": {"a": 3.481, "c": 10.741}, "sites": [["Y", "1a", 0, 0, 0], ["Y", "2g", 0, 0, 0.3214], ["Cu", "2h", 0.5, 0.5, 0.1645], ["Al", "1d", 0.5, 0.5, 0.5]], "relaxed_in": "r²SCAN", "starting_structure": "a calculated one from the Alexandria database"}, "values": {"plasma_frequency_eV": 3.49, "rms_fermi_velocity_1e5_m_per_s": 3.95, "resistivity_times_mean_free_path_1e-16_ohm_m2": 17.6, "lowest_plasma_frequency_eV": 3.03, "highest_plasma_frequency_eV": 3.7, "resistivity_times_mean_free_path_along_best_axis_1e-16_ohm_m2": 16.1, "resistivity_times_mean_free_path_along_worst_axis_1e-16_ohm_m2": 21.5}, "ground_state": {"method": "r²SCAN", "program": "dft", "energy_above_hull_meV_per_atom": 31, "magnetic_order": "none"}, "notes_on_the_results": {"notes": ["The plasma frequency is 3.70 eV in the ab plane and 3.03 along c, with a root mean square of 3.49. On their own k-mesh, these sums have 0.65 states per eV and atom at the Fermi level.", "The resistivity times λ is 16.1 × 10⁻¹⁶ Ω m² in the ab plane and 21.5 along c, with a harmonic mean of 17.6."]}, "run_times": {"this_property": ["r²SCAN single point with band energies, 2 runs (6 atoms, 384 k-points): 12 s (bands at 72 k-points) and 14 s (bands at 162 k-points) on 4 vCPUs (AMD EPYC).", "r²SCAN single point with band energies, 3 runs (6 atoms, 384 k-points): from 7 s (bands at 320 k-points) to 8 s (bands at 371 k-points) on 16 vCPUs (AMD EPYC), summing to 23 s.", "BoltzTraP2, band interpolation and Boltzmann transport, 3 runs (6 atoms, 6 bands): from 5 s (371 irreducible k-points) to 7 s (162 irreducible k-points) on 4 vCPUs (Intel Xeon), summing to 18 s.", "Together these used 9.1 vCPU-minutes."]}}